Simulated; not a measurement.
{"formula": "Fe9Co7", "space_group": "Pm-3m", "property": "orbital make-up of the electronic states", "method": {"name": "r²SCAN, with Löwdin's projections of the states", "program": "our DFT code", "known_error": "In our tests on 61 crystals, our DFT code and VASP agreed within 0.05 eV on a centre and 1 point on a share nine times in ten, but another choice of orbitals often changes a share by 10 to 60% of itself, and typically moves a centre by 0.1 eV, or by 0.3 for an early metal's d and 0.7 for a metal's p."}, "notes": ["Our DFT code projects the states on free atoms' orbitals, made orthogonal by Löwdin's method, and our own script averages over energy, so counts and shares are approximate.", "A shell's centre is the mean energy of the middle 80% of its filled states, over all its element's atoms, and its marks are the means around their 10% and 90% points. Its count includes its share of the bonds, so a formally empty shell has one too.", "Energies are from the Fermi level, and states are counted down to −12 eV. A shell may have gaps between its marks, so its centre is a mean and needn't be a level. Weight in a distant band can pull a mark far out, and the centre too.", "Densities of states are of both spins, and are converged to about 5%, except beside narrow peaks and in dips. Those at the Fermi level are averaged over about 0.1 eV, so beside a steep edge they take in its tail.", "The remaining notes are on the crystal's structure and ground state.", "r²SCAN can give a metal moments that are too large, or that the real one lacks, and can choose the wrong order."], "caution": "Some of these results are doubtful; see the notes after them.", "structure": {"cell": {"a": 5.677}, "sites": [["Fe", "1a", 0, 0, 0], ["Fe", "8g", 0.2504, 0.2504, 0.2504], ["Co", "1b", 0.5, 0.5, 0.5], ["Co", "3c", 0, 0.5, 0.5], ["Co", "3d", 0.5, 0, 0]], "relaxed_in": "r²SCAN", "starting_structure": "a calculated one from the Materials Project"}, "values": {"filled_shells": {"Fe 3d": {"electrons_per_atom": 6.7, "centre_eV": -3.23, "lower_mark_eV": -5.3, "upper_mark_eV": -1.5}, "Co 3d": {"electrons_per_atom": 7.8, "centre_eV": -2.86, "lower_mark_eV": -5.0, "upper_mark_eV": -1.4}}, "states_at_the_fermi_level_per_eV_per_atom": 0.21, "mean_states_per_eV_per_atom_in_ranges_from_the_fermi_level": {"−1.5 to 0 eV": 0.59, "−0.3 to 0 eV": 0.18, "0 to 0.3 eV": 0.29, "0 to 1.5 eV": 0.92}, "shares_at_the_fermi_level_percent": {"Fe 3d": 41, "Co 3d": 19, "the rest": 40}, "states_at_the_fermi_level_per_eV_per_atom_of_its_element": {"Fe 3d": 0.15, "Co 3d": 0.091}}, "ground_state": {"method": "r²SCAN", "program": "our DFT code", "energy_above_hull_meV_per_atom": 0, "magnetic_order": "ferromagnetic"}, "notes_on_the_results": {"notes": ["Within 1.5 eV of the Fermi level the density of states, per eV and atom and averaged over about 0.1 eV, is highest (1.99) at the lower end of that range. Within 1.5 eV of the Fermi level it is lowest (0.18) at −0.20 eV.", "The rest of the states lies in shells that aren't named, such as most elements' outer s, or in no orbital, as between the atoms. At the Fermi level it is so large that the named shells are a poor description. Most metals' empty p shells aren't projected on, so their neighbours' counts and shares take in part of that weight."]}, "run_times": {"this_property": ["Our DFT code, r²SCAN single point with density of states (16 atoms, 6×6×6 k-mesh, 12×12×12 k-mesh for the density of states, spin-polarised): 48 s on 16 vCPUs (AMD EPYC)."]}}